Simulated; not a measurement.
{"formula": "AgGaO2", "space_group": "Pna2_1", "property": "Seebeck coefficient against doping and temperature", "of": {"carriers": "holes"}, "method": {"name": "Boltzmann equation at a constant relaxation time, on r²SCAN's bands with spin–orbit coupling", "program": "The DFT code and BoltzTraP2 26.3.1", "known_error": "In our tests on 18 doped crystals with gaps under 1 eV in r²SCAN, it missed 76 measured coefficients by 24 μV/K in the median, and nine in ten by under 100."}, "notes": ["BoltzTraP2 interpolated the bands from 161 k-points that symmetry leaves distinct, and misses further points near the edges by about 2 meV.", "Each mass is that of one parabolic band with as many holes and the same conductivity or Seebeck coefficient. Those are of the holes alone, and count the undoped crystal's own among them.", "The values without an axis are for grains of all orientations side by side.", "While one sign of carrier conducts, the coefficient depends on how the relaxation time changes with energy, and not on its length. The second set of values has scattering in proportion to the density of states, which in doped crystals missed measurements by more, nearly always falling short, and sometimes had the wrong sign.", "Doping only moves the Fermi level in the static crystal's bands, which is crude at 10²¹ per cm³. Phonon drag and polarons are left out, and whether the crystal can be so doped or so heated isn't calculated.", "The remaining notes are on the crystal's structure and ground state.", "A real form can lie above another if it is made at high pressure or temperature. DFT can also misrank two forms, as r²SCAN puts rutile above anatase, and hcp Co above bcc.", "r²SCAN puts Cu's and Ag's filled d levels too high, so such a compound's gap is typically 0.8 to 1.5 eV too narrow, and can close."], "caution": "Some of these results are doubtful; see the notes after them.", "structure": {"cell": {"a": 5.531, "b": 7.161, "c": 5.504}, "sites": [["Ag", "4a", 0.0479, 0.1292, 0], ["Ga", "4a", 0.0624, 0.6243, 0.0035], ["O", "4a", 0.0395, 0.5814, 0.3327], ["O", "4a", 0.1173, 0.1669, 0.4267]], "relaxed_in": "r²SCAN", "starting_structure": "a measured one from the Crystallography Open Database"}, "values": {"net_doping_per_cm3": [1e+18, 1e+19, 1e+20, 1e+21], "seebeck_coefficient_microvolt_per_K": {"300 K": [781, 583, 385, 188], "600 K": [-310, 578, 450, 254], "900 K": [-308, -289, 357, 285]}, "seebeck_coefficient_with_scattering_by_density_of_states_microvolt_per_K": {"300 K": [741, 543, 345, 154], "600 K": [-534, -637, 250, 225], "900 K": [-277, -339, -488, 23]}, "seebeck_coefficient_by_axis_microvolt_per_K": {"a": {"300 K": [774, 576, 378, 185], "600 K": [-384, 547, 447, 251], "900 K": [-318, -322, 305, 282]}, "b": {"300 K": [779, 580, 382, 184], "600 K": [-247, 586, 441, 244], "900 K": [-301, -265, 368, 272]}, "c": {"300 K": [793, 595, 397, 200], "600 K": [-332, 588, 468, 272], "900 K": [-310, -290, 373, 307]}}, "conductivity_over_relaxation_time_1e18_per_ohm_m_s": {"300 K": [0.0042, 0.042, 0.41, 3.8], "600 K": [0.015, 0.028, 0.26, 2.5], "900 K": [0.45, 0.23, 0.22, 1.9]}, "conductivity_over_relaxation_time_by_axis_1e18_per_ohm_m_s": {"a": {"300 K": [0.0025, 0.025, 0.25, 2.2], "600 K": [0.012, 0.017, 0.15, 1.5], "900 K": [0.38, 0.19, 0.14, 1.1]}, "b": {"300 K": [0.0068, 0.068, 0.67, 6.1], "600 K": [0.019, 0.043, 0.41, 3.8], "900 K": [0.54, 0.28, 0.32, 2.7]}, "c": {"300 K": [0.0032, 0.032, 0.32, 3.0], "600 K": [0.014, 0.024, 0.22, 2.2], "900 K": [0.43, 0.23, 0.21, 1.8]}}, "undoped_seebeck_coefficient_microvolt_per_K": {"600 K": -458, "900 K": -305}, "undoped_seebeck_coefficient_with_scattering_by_density_of_states_microvolt_per_K": {"600 K": -439, "900 K": -269}, "undoped_seebeck_coefficient_by_axis_microvolt_per_K": {"a": {"600 K": -470, "900 K": -313}, "b": {"600 K": -446, "900 K": -298}, "c": {"600 K": -462, "900 K": -306}}, "undoped_conductivity_over_relaxation_time_1e18_per_ohm_m_s": {"600 K": 0.038, "900 K": 0.49}, "undoped_conductivity_over_relaxation_time_by_axis_1e18_per_ohm_m_s": {"a": {"600 K": 0.032, "900 K": 0.42}, "b": {"600 K": 0.046, "900 K": 0.58}, "c": {"600 K": 0.036, "900 K": 0.47}}, "undoped_carriers_of_each_sign_per_cm3": {"600 K": 3.6e+17, "900 K": 5e+18}, "fermi_level_below_the_valence_band_top_eV": {"300 K": [-0.18, -0.12, -0.06, 0.0], "600 K": [-0.41, -0.3, -0.18, -0.06], "900 K": [-0.54, -0.48, -0.31, -0.13]}, "conductivity_mass_in_electron_masses": {"300 K": [6.8, 6.8, 6.8, 7.5], "600 K": [11, 11, 11, 11], "900 K": [14, 14, 14, 15]}, "seebeck_mass_in_electron_masses": {"300 K": [9.3, 9.3, 9.2, 8.7], "600 K": [7.7, 7.8, 7.7, 7.5], "900 K": [6.7, 6.7, 6.7, 6.6]}, "highest_power_factor_over_relaxation_time_1e10_W_per_m_K2_s": {"300 K": 13, "600 K": 16, "900 K": 15}, "doping_at_that_power_factor_per_cm3": {"300 K": 1e+21, "600 K": 1e+21, "900 K": 1e+21}, "seebeck_coefficient_at_that_power_factor_microvolt_per_K": {"300 K": 188, "600 K": 254, "900 K": 285}, "gap_of_these_bands_eV": 0.64}, "ground_state": {"method": "r²SCAN", "program": "dft", "energy_above_hull_meV_per_atom": 89, "magnetic_order": "none"}, "notes_on_the_results": {"notes": ["The undoped crystal's own electrons and holes change the coefficient by 10 μV/K or more up to 10¹⁹ per cm³ at 600 K and up to 10²⁰ at 900 K, and the second set's often at heavier doping and lower temperature too. Those values, of which some even have their sign reversed, hang on the gap, and on giving electrons and holes the same relaxation time. r²SCAN usually makes a gap too narrow. HSE06 gives these bands a gap of 1.78 eV.", "The holes are so heavy that they may hop rather than move in bands, which the calculation assumes.", "The bands have a gap of 0.64 eV, against a gap of 0.72 eV without spin–orbit coupling.", "Within 0.3 eV of their top, the valence bands have maxima at a point near k = (0.36, 0.27, 0) (4 valleys, with one spin), at the zone-boundary point k = (0, 0.5, 0.5) (one valley, with one spin, 0.02 eV lower), at a point near k = (0.5, 0.25, 0) (2 valleys, with one spin, 0.03 eV lower), at the zone-boundary point k = (0, 0.5, 0.5) (one valley, 0.08 eV lower) and further off at other points. Here k is in the reciprocal axes of the conventional cell. Valleys with a barrier of under 15 meV between them count as one. Where the coupling parts the spins, a valley that is named for a point may lie beside it.", "The undoped values hang on the gap, and the coefficient above all on the assumption that electrons and holes have the same relaxation time. At 300 K the gap is too wide for the sums to give them.", "The highest power factor is sought among the dopings of 10¹⁷ to 10²¹ per cm³ that give the coefficient the carriers' own sign, and leave the Fermi level within 0.5 eV of the gap. At 300, 600 and 900 K it is still rising at one of those limits.", "The remaining notes are on the crystal's structure and ground state.", "The crystal lies 89 meV per atom above another structure of this formula, one from the Materials Project in space group P6_3/mmc."]}, "run_times": {"this_property": ["r²SCAN+SOC single point with band energies, 3 runs (16 atoms, 96 k-points): from 37 s (bands at 29 k-points) to 78 s (bands at 127 k-points) on 16 vCPUs (AMD EPYC), summing to 2.6 min.", "BoltzTraP2, band interpolation and Boltzmann transport (16 atoms, 26 bands, 161 irreducible k-points): 10 s on 4 vCPUs (Intel Xeon).", "BoltzTraP2, band interpolation and search for valleys (16 atoms, 26 bands, 161 irreducible k-points): 3 s on 4 vCPUs (Intel Xeon).", "Together these used 42 vCPU-minutes."]}}